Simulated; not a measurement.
{"formula": "Sr2BiAlS5", "space_group": "Cmc2_1", "property": "Seebeck coefficient against doping and temperature", "of": {"carriers": "electrons"}, "method": {"name": "Boltzmann equation at a constant relaxation time, on HSE06's bands with spin–orbit coupling, as our own script fitted them to its levels and r²SCAN's", "program": "The DFT code and BoltzTraP2 26.3.1", "known_error": "In our only tests with gaps over 1 eV in r²SCAN, on three oxides and TiCoSb, whose gaps reach 2.2 eV, it fell short of all 14 measured coefficients, typically by a third. Our checks add no k-points between the lines that a note describes, so a value can occasionally be off by several times what they show, above all where many bands cross near an edge, as in a supercell."}, "notes": ["Each mass is that of one parabolic band with as many electrons and the same conductivity or Seebeck coefficient.", "While one sign of carrier conducts, the coefficient depends on how the relaxation time changes with energy, and not on its length. The second set of values has scattering in proportion to the density of states, which in doped crystals missed measurements by more, nearly always falling short, and sometimes had the wrong sign.", "The highest power factor is sought among the dopings of 10¹⁷ to 10²¹ per cm³ that give the coefficient the carriers' own sign, and leave the Fermi level within 0.5 eV of the gap.", "Doping only moves the Fermi level in the static crystal's bands, which is crude at 10²¹ per cm³. Phonon drag and polarons are left out, and whether the crystal can be so doped or so heated isn't calculated.", "The remaining notes are on the crystal's structure and ground state.", "Without spin–orbit coupling, the gap in r²SCAN of a compound of Pb, Bi or Po can be far wider than the real one, as it is in PbTe and Bi₂Te₃.", "With spin–orbit coupling a gap in r²SCAN is usually too narrow, so it needn't be nearer the real one than the gap without."], "caution": "Some of these results are doubtful; see the notes after them.", "values": {"net_doping_per_cm3": [1e+18, 1e+19, 1e+20, 1e+21], "seebeck_coefficient_microvolt_per_K": {"300 K": [-556, -359, -173, -34], "600 K": [-634, -436, -240, -60], "900 K": [-670, -472, -274, -80]}, "seebeck_coefficient_with_scattering_by_density_of_states_microvolt_per_K": {"300 K": [-506, -311, -134, -29], "600 K": [-596, -398, -207, -52], "900 K": [-641, -443, -248, -68]}, "seebeck_coefficient_by_axis_microvolt_per_K": {"a": {"300 K": [-557, -360, -175, -40], "600 K": [-640, -442, -247, -65], "900 K": [-676, -478, -280, -82]}, "b": {"300 K": [-554, -357, -168, -7], "600 K": [-617, -419, -221, -38], "900 K": [-651, -453, -255, -73]}, "c": {"300 K": [-539, -342, -153, null], "600 K": [-604, -406, -209, -13], "900 K": [-636, -437, -239, -42]}}, "conductivity_over_relaxation_time_1e18_per_ohm_m_s": {"300 K": [0.029, 0.29, 2.8, 21], "600 K": [0.026, 0.26, 2.5, 20], "900 K": [0.023, 0.23, 2.3, 18]}, "conductivity_over_relaxation_time_by_axis_1e18_per_ohm_m_s": {"a": {"300 K": [0.063, 0.63, 6.1, 53], "600 K": [0.058, 0.58, 5.8, 49], "900 K": [0.054, 0.54, 5.3, 44]}, "b": {"300 K": [0.02, 0.2, 2.0, 9.9], "600 K": [0.017, 0.17, 1.6, 9.2], "900 K": [0.014, 0.14, 1.3, 8.5]}, "c": {"300 K": [0.0032, 0.032, 0.29, null], "600 K": [0.0024, 0.024, 0.22, 1.1], "900 K": [0.0018, 0.018, 0.17, 0.94]}}, "fermi_level_above_the_conduction_band_bottom_eV": {"300 K": [-0.1, -0.04, 0.03, 0.21], "600 K": [-0.26, -0.14, -0.01, 0.2], "900 K": [-0.44, -0.26, -0.07, 0.19]}, "conductivity_mass_in_electron_masses": {"300 K": [0.98, 0.98, 1.0, 1.3], "600 K": [1.1, 1.1, 1.1, 1.4], "900 K": [1.2, 1.2, 1.2, 1.6]}, "seebeck_mass_in_electron_masses": {"300 K": [1.6, 1.6, 1.6, 1.1], "600 K": [1.5, 1.5, 1.5, 1.0], "900 K": [1.3, 1.3, 1.3, 0.93]}, "highest_power_factor_over_relaxation_time_1e10_W_per_m_K2_s": {"300 K": 8.5, "600 K": 17, "900 K": 21}, "doping_at_that_power_factor_per_cm3": {"300 K": 1e+20, "600 K": 2e+20, "900 K": 3e+20}, "seebeck_coefficient_at_that_power_factor_microvolt_per_K": {"300 K": -147, "600 K": -171, "900 K": -183}, "gap_of_these_bands_eV": 2.25}, "structure": {"cell": {"a": 3.971, "b": 17.741, "c": 12.581}, "sites": [["Sr", "4a", 0, 0.1115, 0], ["Sr", "4a", 0, 0.1262, 0.3504], ["Bi", "4a", 0, 0.2032, 0.646], ["Al", "4a", 0, 0.4505, 0.263], ["S", "4a", 0, 0.0245, 0.6716], ["S", "4a", 0, 0.2867, 0.9951], ["S", "4a", 0, 0.3271, 0.31], ["S", "4a", 0, 0.3484, 0.6729], ["S", "4a", 0, 0.4919, 0.9184]], "relaxed_in": "r²SCAN", "starting_structure": "a calculated one from the Alexandria database"}, "ground_state": {"method": "r²SCAN", "program": "dft", "energy_above_hull_meV_per_atom": 12, "magnetic_order": "none"}, "notes_on_the_results": {"notes": ["The bands are r²SCAN's, corrected by a fit to HSE06's own levels at 36 k-points. Near the edges the fit misses a point that is left out of it by about 3 meV, on average.", "The bands have a gap of 2.25 eV, against a gap of 1.91 eV in r²SCAN with spin–orbit coupling.", "The sums count the calculated bands' states within 1.2 eV of the band edges, with BoltzTraP2's limit on the Fermi function's argument (fd._FD_XMAX) set to 60. For the second set, our script finds the mean squared velocity at each energy in bins of 0.005 meV, on up to eight randomly shifted k-meshes.", "BoltzTraP2 interpolated the bands from 294 k-points that symmetry leaves distinct, and misses further points near the edges by about 1 meV. The crystal's lattice planes lie up to 12.6 Å apart, so each k-point near a band edge was put on a line of 12 across the zone, at right angles to those planes. As a check, the sums were repeated with lines of half as many, and with a Fourier series that is smoother from one line to the next, each time with other random shifts. That changes the given tables of Seebeck coefficients and conductivities by 5% or less, with a coefficient's size taken as at least 86 μV/K and at most 500. Any that it changes by over 5%, or doesn't give, is null, as is an axis's coefficient wherever its conductivity is. So is any mass or power factor that rests on one, or itself changes by over 10%, or whose best doping isn't settled.", "The values without an axis are for grains of all orientations side by side. It can conduct under 5% as well along c as it does at best, so the coefficient there is of little use."]}, "run_times": {"this_property": ["r²SCAN+SOC single point with band energies, 5 runs (18 atoms, 24 k-points): from 27 s (bands at 6 k-points) to 1.7 min (bands at 63 k-points) on 16 vCPUs (Intel Xeon), summing to 5.6 min.", "Gaussian-process model of a hybrid's correction to the bands, 3 runs: 1 to 2 s each on 4 vCPUs (Intel Xeon), summing to 5 s.", "HSE06+SOC single point with band energies, 2 runs (18 atoms, 10 k-points, light settings): 91 s (bands at 12 k-points) and 4.2 min (bands at 18 k-points) on 32 vCPUs.", "r²SCAN+SOC single point with band energies, 2 runs (18 atoms, 24 k-points): 3.1 min (bands at 74 k-points) and 5.3 min (bands at 73 k-points) on 16 vCPUs (Intel Xeon).", "BoltzTraP2, band interpolation and Boltzmann transport, 3 runs (18 atoms, 28 bands): from 23 s (189 irreducible k-points) to 27 s (294 irreducible k-points) on 4 vCPUs (AMD EPYC), summing to 74 s.", "Together these used 6.9 vCPU-hours."]}}